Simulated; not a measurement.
{"formula": "Cr3Ir", "space_group": "Pm-3n", "property": "relaxed structure and ground state", "method": {"name": "BEEF-vdW", "program": "VASP 6.6.1", "in_general": "The crystal is relaxed with density functional theory in VASP, a plane-wave PAW code, using BEEF-vdW, a nonlocal van der Waals functional that was trained on molecules, solids and surfaces, with spin. DFT starts from a learned potential's guess (PET-MAD or PET-OMat) where that lies near the starting structure, and from the starting structure too where the guess goes far. A few collinear magnetic orders are tried wherever a moment survives, and the relaxation keeps the starting symmetry unless such an order lowers it. All this is at 0 K, for perfectly ordered crystals, without zero-point energy, spin–orbit coupling or a Hubbard U. VASP gives the energies, forces and stresses, and our own optimiser moves the atoms and the cell, with the stress corrected for the finite cutoff."}, "structure": {"cell": {"a": 4.697}, "sites": [["Cr", "6c", 0.25, 0, 0.5], ["Ir", "2a", 0, 0, 0]], "relaxed_in": "BEEF-vdW", "starting_structure": "a measured one from the Crystallography Open Database", "before_relaxation": {"space_group": "Pm-3n", "cell": {"a": 4.685}, "sites": [["Cr", "6c", 0.25, 0, 0.5], ["Ir", "2a", 0, 0, 0]]}}, "values": {"volume_Å3_per_atom": 12.95, "density_g_per_cm3": 11.16, "formation_energy_eV_per_atom": -0.057, "band_gap_eV": 0.0, "magnetic_order": "antiferromagnetic", "net_spin_moment_μB_per_formula_unit": 0.0, "largest_atomic_spin_moment_μB": 1.34}, "measured": ["Measured at an unlisted temperature: a = 4.685 Å (Flükiger et al., Journal of Physics and Chemistry of Solids 32, 459, 1971; COD 1524369). The relaxed volume is 0.8% larger."], "notes_on_the_results": {"notes": ["Relaxed Cr₃Ir: space group Pm-3n, 8 atoms in the primitive cell, 12.95 Å³ per atom, 11.16 g/cm³", "Neighbours: Cr has 10 Cr (2 at 2.35 and 8 at 2.88 Å) and 4 Ir at 2.63 Å. Ir has 12 Cr at 2.63 Å [icosahedron].", "Formation energy: −0.057 eV per atom, from antiferromagnetic bcc Cr (space group Im-3m) and fcc Ir (space group Fm-3m).", "Magnetism: antiferromagnetic, with no net moment. Spins are opposed in all of the Cr–Cr pairs at 2.35 Å and in half at 2.88 Å. The spins form alternating (111) layers, 1.4 Å apart. The moments within atomic spheres, whose radii are about 0.4 of each atom's shortest bond and so grow with it, are Cr ±1.34 μB.", "This is the lowest state found from 19 collinear starts. On the structure relaxed from parallel spins, rougher runs with fewer k-points give the states these energies in meV per Cr, by the share of Cr–Cr pairs that are opposed: this order (all at 2.33 Å and half at 2.85 Å), −36; 2/3 at 2.33 Å and 1/3 at 2.85 Å (0.5 to 1.5 μB on Cr), −14.7; 2/3 at 2.33 Å and 2/3 at 2.85 Å (0.2 to 1.5 μB on Cr), −11.4; all at 2.33 Å (1.0 μB on only 1/3 of the Cr), −5.7; no moments, 0. With each relaxed and with the full k-points, this state lies 47 meV per Cr below the state without moments. The list leaves out further states, from −19.8 up.", "This order strains the crystal by up to 0.7%, which is averaged out in the structure above.", "Band gap (BEEF-vdW): none, so it is a metal. The density of states at the Fermi level, averaged over about 0.1 eV, is 1.16 per eV per atom."]}, "run_times": {"this_calculation": ["VASP, BEEF-vdW single point, 17 runs (8 atoms): from 36 s (54 k-points, spin-polarised, light settings) to 10 min (256 k-points, spin-polarised, light settings) on 16 vCPUs (AMD EPYC), summing to 51 min.", "VASP, BEEF-vdW single point, 7 runs (16 atoms, 128 k-points, spin-polarised, light settings): 4.6 to 16 min each on 32 vCPUs (AMD EPYC), summing to 57 min.", "The learned potential PET-OMat, finite-difference Hessian to precondition DFT's relaxation, 8 runs (8 atoms): 7 to 9 s each on 4 vCPUs (Intel Xeon), summing to 62 s.", "VASP, BEEF-vdW relaxation, 8 runs (8 atoms, 256 k-points, spin-polarised): from 2.5 min (3 steps) to 9.0 min (4 steps) on 16 vCPUs, summing to 41 min.", "VASP, BEEF-vdW single point with band energies (8 atoms, 500 k-points, bands at 125 k-points, spin-polarised): 9.6 min on 16 vCPUs (AMD EPYC).", "Together these used 57 vCPU-hours."]}}